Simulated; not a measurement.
{"formula": "BaLa3Se4", "space_group": "P6_3/mmc", "property": "band gap", "method": {"name": "HSE06, without phonons or spin–orbit coupling", "program": "dft", "known_error": "In our tests HSE06 closed several narrow gaps, of up to 0.3 eV, and an optical one of 0.75 eV. A zero can also be false where the real crystal has a lower symmetry."}, "notes": ["The calculation keeps the crystal's symmetry, so it could miss a gap that needs orbitals or charges to order, or atoms to pair."], "values": {"band_gap_eV": 0.0}, "structure": {"cell": {"a": 4.345, "c": 29.068}, "sites": [["Ba", "2c", "1/3", "2/3", 0.25], ["La", "2a", 0, 0, 0], ["La", "4f", "1/3", "2/3", 0.6183], ["Se", "4e", 0, 0, 0.1788], ["Se", "4f", "1/3", "2/3", 0.0597]], "relaxed_in": "r²SCAN+rVV10", "starting_structure": "a calculated one from the Alexandria database"}, "ground_state": {"method": "r²SCAN+rVV10", "program": "dft", "energy_above_hull_meV_per_atom": 25, "band_gap_eV": 0.0, "magnetic_order": "none"}, "run_times": {"this_property": ["HSE06 single point with band energies (16 atoms, 36 k-points, bands at 7 k-points): 68 s on 16 vCPUs (AMD EPYC)."]}}